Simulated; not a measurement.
{"formula": "Y4SiSe2", "space_group": "Cmcm", "property": "orbital make-up of the electronic states", "method": {"name": "r²SCAN+rVV10, with Löwdin's projections of the states", "program": "our DFT code", "known_error": "In our tests on 61 crystals, our DFT code and VASP agreed within 0.05 eV on a centre and 1 point on a share nine times in ten, but another choice of orbitals often changes a share by 10 to 60% of itself, and typically moves a centre by 0.1 eV, or by 0.3 for an early metal's d and 0.7 for a metal's p."}, "notes": ["Our DFT code projects the states on free atoms' orbitals, made orthogonal by Löwdin's method, and our own script averages over energy, so counts and shares are approximate.", "A shell's centre is the mean energy of the middle 80% of its filled states, over all its element's atoms, and its marks are the means around their 10% and 90% points. Its count includes its share of the bonds, so a formally empty shell has one too.", "Energies are from the Fermi level, and states are counted down to −17 eV. A shell may have gaps between its marks, so its centre is a mean and needn't be a level. Weight in a distant band can pull a mark far out, and the centre too.", "Densities of states are of both spins, and are converged to about 5%, except beside narrow peaks and in dips. Those at the Fermi level are averaged over about 0.1 eV, so beside a steep edge they take in its tail.", "The rest of the states lies in shells that aren't named, such as most elements' outer s, or in no orbital, as between the atoms. Most metals' empty p shells aren't projected on, so their neighbours' counts and shares take in part of that weight.", "The d shell of Y is wide enough to take in part of the neighbours' states, so its weight in the filled states and at the Fermi level can be too high.", "These states are calculated without spin–orbit coupling, which would split Se 4p."], "caution": "The crystal's structure or ground state is in some doubt; see the notes after the results.", "structure": {"cell": {"a": 4.019, "b": 13.083, "c": 13.466}, "sites": [["Y", "4a", 0, 0, 0], ["Y", "4c", 0, 0.4522, 0.25], ["Y", "8f", 0, 0.2811, 0.6271], ["Si", "4c", 0, 0.106, 0.25], ["Se", "8f", 0, 0.3613, 0.064]], "relaxed_in": "r²SCAN+rVV10", "starting_structure": "a calculated one from the Alexandria database"}, "values": {"filled_shells": {"Y 4d": {"electrons_per_atom": 2.1, "centre_eV": -2.57, "lower_mark_eV": null, "upper_mark_eV": -0.3}, "Si 3p": {"electrons_per_atom": 3.2, "centre_eV": -2.17, "lower_mark_eV": -3.0, "upper_mark_eV": -1.2}, "Se 4p": {"electrons_per_atom": 4.5, "centre_eV": -4.99, "lower_mark_eV": -5.9, "upper_mark_eV": -4.0}}, "states_at_the_fermi_level_per_eV_per_atom": 0.5, "mean_states_per_eV_per_atom_in_ranges_from_the_fermi_level": {"−1.5 to 0 eV": 0.43, "−0.3 to 0 eV": 0.54, "0 to 0.3 eV": 0.53, "0 to 1.5 eV": 0.6}, "shares_at_the_fermi_level_percent": {"Y 4d": 85, "Se 4p": 3, "Si 3p": 2, "the rest": 10}, "states_at_the_fermi_level_per_eV_per_atom_of_its_element": {"Y 4d": 0.74, "Si 3p": 0.081, "Se 4p": 0.06}}, "ground_state": {"method": "r²SCAN+rVV10", "program": "our DFT code", "energy_above_hull_meV_per_atom": 90, "magnetic_order": "antiferromagnetic"}, "notes_on_the_results": {"notes": ["Part of Y 4d lies far down, among the s bands, which pull its lower mark down to −7.9 eV, so that isn't given as a value.", "Within 1.5 eV of the Fermi level the density of states, per eV and atom and averaged over about 0.1 eV, is highest (0.72) at +0.90 eV. Within 1.5 eV of the Fermi level it is lowest (0.11) at the lower end of that range.", "The remaining notes are on the crystal's structure and ground state.", "Only some starts reach its moments, and DFT often gives such a metal moments that the real one lacks, so this one's may not be real."]}, "run_times": {"this_property": ["Our DFT code, r²SCAN+rVV10 single point with density of states (28 atoms, 81 k-points, 400-point k-mesh for the density of states, spin-polarised): 4.7 min on 16 vCPUs (AMD EPYC)."]}}